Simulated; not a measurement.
{"formula": "Pt2CdZn", "space_group": "P4/mmm", "property": "Bader charges", "method": {"name": "r²SCAN, with Bader's analysis of the density", "program": "our DFT code", "known_error": "In our tests on over 100 crystals, our DFT code's and VASP's mean charges of an element differed by 0.01 e in the median, and by about 0.3 e at most, in perchlorates, where our DFT code's match a calculation with all the electrons."}, "notes": ["A Bader charge is not an oxidation state: in a salt it's usually smaller, and in an alloy it also counts how the atoms share the space.", "Our own script averages the atoms' charges, and gives any maximum of the density on a bond between two like atoms of a non-metal or metalloid to those atoms.", "Electrons between the atoms, as in an electride, count as an atom's unless the density has a maximum there.", "The values leave out spin–orbit coupling."], "values": {"mean_charges_e": {"Pt": -0.63, "Cd": 0.58, "Zn": 0.68}, "mean_basin_volumes_Å3": {"Pt": 18.9, "Cd": 14.6, "Zn": 9.9}}, "structure": {"cell": {"a": 2.924, "c": 7.272}, "sites": [["Pt", "2g", 0, 0, 0.2755], ["Cd", "1c", 0.5, 0.5, 0], ["Zn", "1d", 0.5, 0.5, 0.5]], "relaxed_in": "r²SCAN", "starting_structure": "a measured one from the Crystallography Open Database"}, "ground_state": {"method": "r²SCAN", "program": "our DFT code", "energy_above_hull_meV_per_atom": 0, "magnetic_order": "none"}, "run_times": {"this_property": ["Our DFT code, r²SCAN single point with Bader charges (4 atoms, 3,380 k-points): 14 s on 4 vCPUs (AMD EPYC)."]}}